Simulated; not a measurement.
{"material": "amorphous SiO₂/largely crystalline HfO₂ with an oxide layer of 50% W and 50% Zr", "family": "dipole layers between amorphous silica and largely crystalline hafnia", "design": {"dopant": "W", "codopant": "Zr", "share": 50}, "added_cations_1e14_per_cm2": {"W": 3.63, "Zr": 3.63}, "method": "Learned potentials made this structure. NEP89 quenched the two films, and PET-MAD relaxed them, and then, with every mass set to 25 u, melted the middle of the stack at 5000 K, held it at 3200 K for 4.5 ps, cooled it to 1400 K in 9 ps and then to 100 K, and relaxed it. r²SCAN at 500 eV (PAW, Γ point, dipole correction) then relaxed it for up to 12 steps, towards 0.12 eV/Å. Atoms tagged 0 stayed where the potentials put them, and those tagged 2 moved as one body. The undoped stacks' and crystalline oxides' values were calculated beforehand in the DFT code, with the same PAW files. A threshold shift is the vacuum step of a blank, which is the same stack with a layer of HfO₂, less this stack's.", "check_against_measurements": "This method missed its check: for six elements, differences between mean shifts were 0.32 V off, where 0.25 was allowed and predicting no change gives 0.44. That supports a large change's direction, and not its size. The other quantities are unchecked. No measured shift was compared for W. No measured shift was compared for Zr.", "limits": "There is no silicon channel, gate metal or fixed charge, and the layer was put at the interface by hand. The potentials have no explicit long-range electrostatics. PET-MAD's energies favour large dipoles more than r²SCAN's do, so it probably exaggerates differences between layers. The slab's free faces can set its gap. The melt's height is fixed by an assumed volume for each oxide, which the added thickness mostly repeats.", "note": "This is one small glass. Its step scatters from glass to glass by 0.6 to 1.2 V, depending on the layer, so only the mean of many is a prediction. A state's shares are as the DFT code divides it among the atoms, and another division would give other shares.", "zero_of_the_shifts": "The blank only adds HfO₂ to HfO₂, which should shift nothing, yet its vacuum step lies 0.26 ± 0.05 V from that of the stack with no layer, for an unknown cause. So the zero of these shifts is unsure by about that much, and those from the blank were mostly more negative than the measured ones. This layer's mean shift is negative from the blank and positive from the stack with no layer, so the calculation doesn't show which way it moves a threshold.", "threshold_shift_of_all_cells_V": {"mean": -0.053, "standard_error": 0.065, "cells": 128, "mean_from_the_stack_with_no_layer": 0.211}, "r2SCAN": {"vacuum_step_hafnia_less_silica_eV": -0.837, "slab_gap_eV": 2.741, "highest_filled_state_shares": {"O": 0.96, "Si": 0.0, "Hf": 0.04, "W": 0.0, "Zr": 0.0}, "lowest_empty_state_shares": {"O": 0.38, "Si": 0.0, "Hf": 0.02, "W": 0.52, "Zr": 0.07}, "threshold_shift_V": -0.334, "largest_force_left_eV_per_angstrom": 0.101, "dopants": {"W": {"effective_coordination_number": 4.48, "oxygen_bond_angstrom": 1.836, "share_of_its_oxygens_on_Si": 0.16, "share_of_its_oxygens_on_Hf": 0.37}, "Zr": {"effective_coordination_number": 5.33, "oxygen_bond_angstrom": 2.091, "share_of_its_oxygens_on_Si": 0.21, "share_of_its_oxygens_on_Hf": 0.47}}, "Si_O_Si_bridges": 44, "oxygens_on_one_Si": 8, "O_O_bonds": 0}, "structure_from_the_learned_potentials": {"cell_angstrom": [10.5, 10.5, 30.0], "elements": "O O O O O Si Si O O O O O O O Si O O Si O O O Si Si Si Si O O Si O O O Si O Si O O O O O O O Si O O O Si O Si O O Si Si O O Si O Si O O Si Si O O O Si O Si O O Si O Si Hf Hf Hf Hf Hf O O O O Hf O O Hf O Hf Hf Hf O O O O Hf O Hf O O O O O O O O O O O O O O O Hf Hf O Hf O Hf O O O Hf O Hf O O O O Hf O Hf O Hf Hf Hf O O O O O O O O O Hf O W Zr O O O O O O Zr O O O W Zr O O O O O W W O O O Zr O O", "tags": "1110111100111110000111101000101100000110110110000100000100101100011000012121212121222121221112221112222122112112122122121111221111112122122122111111111111111111111111111111", "positions_angstrom": [[4.907, 7.962, 11.846], [2.775, 7.44, 10.424], [2.294, 4.421, 10.05], [6.349, 4.383, 5.834], [6.886, 8.862, 9.481], [3.003, 4.793, 13.434], [10.417, 5.298, 13.653], [4.842, 5.522, 10.842], [3.03, 7.819, 6.186], [0.044, 4.913, 8.564], [10.489, 0.402, 9.842], [3.303, 3.603, 12.356], [6.019, 9.358, 13.74], [2.106, 6.006, 16.605], [3.91, 6.764, 11.375], [4.617, 9.996, 6.355], [5.6, 1.878, 5.84], [1.66, 4.864, 8.621], [2.139, 3.711, 7.588], [4.337, 7.913, 15.476], [7.505, 4.952, 11.36], [6.17, 7.993, 12.835], [2.48, 8.801, 9.549], [7.954, 4.515, 6.098], [6.3, 5.039, 10.259], [3.749, 8.804, 8.535], [10.024, 2.492, 7.52], [2.183, 3.877, 5.968], [7.96, 10.406, 11.45], [4.959, 3.397, 7.914], [6.347, 10.217, 16.593], [8.783, 3.927, 11.494], [3.728, 3.622, 5.538], [8.817, 10.15, 6.234], [9.662, 0.844, 5.503], [1.021, 2.878, 5.372], [1.15, 9.013, 8.533], [4.008, 2.248, 10.09], [6.567, 6.234, 9.178], [2.187, 6.271, 8.026], [6.288, 3.415, 9.907], [2.853, 3.109, 10.87], [5.723, 0.973, 8.313], [9.385, 8.574, 10.06], [0.256, 0.392, 12.431], [6.803, 7.678, 8.385], [1.872, 5.429, 5.559], [10.202, 9.527, 9.017], [5.679, 7.827, 7.216], [4.282, 1.028, 15.25], [5.149, 3.364, 6.286], [10.038, 2.383, 5.892], [9.385, 9.998, 7.736], [8.171, 4.303, 7.714], [5.798, 0.552, 6.731], [2.27, 9.983, 10.674], [9.48, 3.697, 8.462], [8.848, 3.365, 5.352], [9.917, 4.904, 12.171], [4.233, 8.568, 7.021], [7.944, 8.957, 10.726], [9.172, 3.354, 10.008], [7.244, 10.468, 6.351], [8.555, 5.945, 5.582], [9.135, 7.288, 6.301], [1.634, 2.077, 11.031], [5.288, 2.398, 9.104], [8.223, 7.359, 7.66], [0.26, 7.228, 6.479], [1.817, 6.752, 6.514], [8.934, 8.699, 5.5], [1.073, 0.57, 11.034], [1.028, 1.336, 24.212], [7.326, 4.78, 20.638], [3.623, 3.086, 23.127], [4.733, 6.494, 19.553], [8.871, 6.586, 23.104], [3.271, 8.032, 19.012], [2.507, 4.835, 22.831], [3.317, 6.549, 21.002], [7.752, 4.837, 22.819], [1.87, 1.406, 20.731], [4.994, 3.09, 24.6], [7.436, 10.08, 24.637], [6.288, 1.334, 24.223], [0.83, 8.262, 18.612], [3.624, 6.588, 23.124], [1.8, 4.752, 20.345], [8.869, 10.086, 23.103], [2.18, 3.084, 24.648], [1.352, 8.64, 15.594], [3.298, 9.945, 20.942], [0.82, 10.158, 20.226], [6.288, 4.836, 24.22], [10.238, 3.086, 24.579], [1.033, 4.833, 24.214], [0.884, 2.986, 20.374], [6.212, 3.074, 20.985], [3.363, 3.032, 21.014], [5.033, 1.342, 22.641], [5.034, 8.336, 22.64], [7.437, 6.586, 24.634], [2.179, 6.586, 24.64], [8.256, 5.382, 18.825], [7.753, 8.335, 22.816], [10.28, 1.339, 22.622], [7.055, 2.551, 18.597], [3.308, 4.738, 18.989], [10.281, 8.34, 22.624], [0.575, 5.087, 18.65], [7.038, 7.571, 16.425], [6.29, 8.333, 24.218], [9.883, 6.684, 19.129], [7.436, 3.087, 24.636], [1.032, 8.337, 24.211], [5.635, 0.892, 19.748], [3.622, 10.089, 23.123], [4.992, 10.089, 24.595], [8.72, 6.585, 20.961], [2.178, 10.087, 24.644], [3.63, 4.584, 16.796], [0.822, 6.595, 20.624], [4.41, 9.949, 19.226], [7.939, 10.138, 21.094], [10.239, 6.587, 24.578], [4.992, 6.588, 24.6], [9.619, 9.406, 16.863], [7.442, 8.27, 20.59], [6.218, 6.752, 13.896], [7.522, 4.064, 17.528], [1.982, 3.259, 16.576], [4.824, 2.877, 19.532], [8.87, 3.087, 23.104], [7.58, 1.552, 20.372], [2.505, 1.338, 22.829], [10.281, 4.834, 22.626], [8.881, 8.509, 19.2], [2.508, 8.34, 22.83], [5.031, 4.841, 22.641], [4.428, 2.776, 17.405], [10.236, 10.092, 24.577], [7.752, 1.335, 22.825], [1.003, 0.574, 17.63], [1.884, 8.294, 20.513], [6.243, 6.522, 20.882], [10.255, 10.039, 18.451], [0.336, 4.596, 16.596], [6.145, 4.934, 16.204], [3.195, 6.221, 12.708], [7.51, 7.952, 11.932], [8.67, 3.165, 20.982], [9.316, 3.489, 17.136], [10.33, 6.928, 13.989], [2.864, 7.877, 16.922], [9.882, 6.81, 16.67], [5.777, 8.467, 19.393], [4.539, 6.47, 17.38], [5.766, 6.707, 15.719], [8.865, 0.714, 12.972], [8.665, 2.602, 12.426], [1.444, 4.772, 13.879], [3.127, 1.371, 19.082], [9.678, 4.626, 14.895], [3.89, 4.71, 14.788], [5.881, 0.203, 15.026], [10.138, 8.185, 15.389], [9.095, 0.75, 19.023], [5.805, 4.738, 19.104], [7.218, 1.222, 14.425], [2.94, 1.404, 17.009], [3.55, 9.941, 17.356], [9.241, 9.382, 14.35]]}, "structure_after_r2SCAN": {"cell_angstrom": [10.5, 10.5, 30.0], "elements": "O O O O O Si Si O O O O O O O Si O O Si O O O Si Si Si Si O O Si O O O Si O Si O O O O O O O Si O O O Si O Si O O Si Si O O Si O Si O O Si Si O O O Si O Si O O Si O Si Hf Hf Hf Hf Hf O O O O Hf O O Hf O Hf Hf Hf O O O O Hf O Hf O O O O O O O O O O O O O O O Hf Hf O Hf O Hf O O O Hf O Hf O O O O Hf O Hf O Hf Hf Hf O O O O O O O O O Hf O W Zr O O O O O O Zr O O O W Zr O O O O O W W O O O Zr O O", "tags": "1110111100111110000111101000101100000110110110000100000100101100011000012121212121222121221112221112222122112112122122121111221111112122122122111111111111111111111111111111", "positions_angstrom": [[4.873, 7.912, 11.737], [2.726, 7.413, 10.367], [2.303, 4.417, 10.037], [6.349, 4.383, 5.834], [6.898, 8.894, 9.436], [2.991, 4.744, 13.341], [10.408, 5.167, 13.483], [4.819, 5.472, 10.796], [3.03, 7.819, 6.186], [0.044, 4.913, 8.564], [10.473, 0.387, 9.855], [3.297, 3.534, 12.304], [6.13, 9.117, 13.669], [2.164, 5.724, 16.391], [3.862, 6.716, 11.294], [4.617, 9.996, 6.355], [5.6, 1.878, 5.84], [1.66, 4.864, 8.621], [2.139, 3.711, 7.588], [4.355, 7.595, 15.163], [7.527, 4.892, 11.325], [6.177, 7.817, 12.673], [2.471, 8.798, 9.534], [7.954, 4.515, 6.098], [6.304, 5.017, 10.245], [3.749, 8.804, 8.535], [10.024, 2.492, 7.52], [2.183, 3.877, 5.968], [7.979, 10.328, 11.45], [4.959, 3.397, 7.914], [6.237, 9.957, 16.562], [8.76, 3.807, 11.436], [3.728, 3.622, 5.538], [8.817, 10.15, 6.234], [9.662, 0.844, 5.503], [1.021, 2.878, 5.372], [1.15, 9.013, 8.533], [3.994, 2.22, 10.052], [6.565, 6.244, 9.193], [2.187, 6.271, 8.026], [6.284, 3.39, 9.9], [2.839, 3.077, 10.819], [5.723, 0.973, 8.313], [9.404, 8.535, 10.025], [0.308, 0.377, 12.44], [6.803, 7.678, 8.385], [1.872, 5.429, 5.559], [10.202, 9.527, 9.017], [5.679, 7.827, 7.216], [4.336, 0.744, 14.958], [5.149, 3.364, 6.286], [10.038, 2.383, 5.892], [9.385, 9.998, 7.736], [8.171, 4.303, 7.714], [5.798, 0.552, 6.731], [2.277, 9.978, 10.66], [9.48, 3.697, 8.462], [8.848, 3.365, 5.352], [10.002, 4.711, 12.003], [4.233, 8.568, 7.021], [7.964, 8.914, 10.679], [9.138, 3.242, 9.955], [7.244, 10.468, 6.351], [8.555, 5.945, 5.582], [9.135, 7.288, 6.301], [1.608, 2.068, 10.972], [5.285, 2.386, 9.092], [8.223, 7.359, 7.66], [0.26, 7.228, 6.479], [1.817, 6.752, 6.514], [8.934, 8.699, 5.5], [1.076, 0.557, 11.024], [1.202, 1.015, 23.827], [7.455, 4.45, 20.244], [3.796, 2.765, 22.742], [4.87, 6.196, 19.208], [9.044, 6.265, 22.719], [3.406, 7.73, 18.662], [2.68, 4.514, 22.446], [3.453, 6.244, 20.642], [7.925, 4.516, 22.434], [2.011, 1.099, 20.382], [5.167, 2.769, 24.216], [7.609, 9.759, 24.252], [6.461, 1.014, 23.838], [0.964, 7.995, 18.254], [3.797, 6.267, 22.739], [1.89, 4.446, 20.029], [9.042, 9.765, 22.718], [2.353, 2.763, 24.263], [1.384, 8.405, 15.29], [3.457, 9.637, 20.553], [0.939, 9.848, 19.916], [6.462, 4.515, 23.836], [10.411, 2.765, 24.194], [1.206, 4.512, 23.829], [1.017, 2.67, 20.026], [6.325, 2.763, 20.63], [3.495, 2.714, 20.649], [5.206, 1.021, 22.257], [5.207, 8.015, 22.255], [7.61, 6.265, 24.25], [2.352, 6.265, 24.256], [8.382, 5.055, 18.414], [7.926, 8.014, 22.431], [10.454, 1.018, 22.237], [7.191, 2.275, 18.252], [3.387, 4.437, 18.666], [10.454, 8.019, 22.239], [0.651, 4.749, 18.316], [7.076, 7.31, 15.989], [6.463, 8.012, 23.834], [9.996, 6.385, 18.751], [7.61, 2.766, 24.252], [1.205, 8.016, 23.826], [5.76, 0.589, 19.366], [3.795, 9.768, 22.738], [5.166, 9.768, 24.21], [8.852, 6.254, 20.571], [2.351, 9.766, 24.26], [3.706, 4.295, 16.591], [0.954, 6.302, 20.246], [4.554, 9.64, 18.809], [8.004, 9.818, 20.744], [10.412, 6.266, 24.193], [5.166, 6.267, 24.215], [9.647, 9.195, 16.596], [7.555, 7.951, 20.24], [6.178, 6.451, 13.548], [7.718, 3.71, 17.115], [2.077, 2.974, 16.221], [4.957, 2.55, 19.173], [9.043, 2.766, 22.719], [7.679, 1.23, 20.042], [2.678, 1.017, 22.444], [10.454, 4.513, 22.241], [9.024, 8.223, 18.896], [2.681, 8.019, 22.446], [5.204, 4.52, 22.256], [4.516, 2.472, 17.054], [10.41, 9.771, 24.192], [7.925, 1.014, 22.441], [1.088, 0.311, 17.335], [2.027, 7.989, 20.16], [6.38, 6.196, 20.521], [10.366, 9.76, 18.173], [0.462, 4.294, 16.265], [6.298, 4.64, 15.869], [3.073, 6.163, 12.581], [7.513, 7.816, 11.78], [8.794, 2.852, 20.606], [9.506, 3.075, 16.775], [10.312, 6.791, 13.694], [2.906, 7.592, 16.6], [9.952, 6.62, 16.403], [5.902, 8.148, 19.042], [4.641, 6.166, 17.061], [5.79, 6.374, 15.389], [8.899, 0.618, 12.974], [8.604, 2.506, 12.386], [1.436, 4.649, 13.864], [3.25, 1.059, 18.724], [9.608, 4.509, 14.691], [3.997, 4.69, 14.599], [5.944, -0.053, 14.943], [10.159, 7.996, 15.14], [9.213, 0.47, 18.75], [5.89, 4.422, 18.752], [7.286, 1.028, 14.467], [2.984, 1.111, 16.681], [3.56, 9.639, 17.004], [9.255, 9.235, 14.129]]}, "run_times": ["melt and quench of 2 cells with the learned potential PET-MAD, 64 runs (172 atoms): 2,809 to 6,011 s each on 4 vCPUs (AMD EPYC, Intel Xeon).", "r²SCAN relaxation, 128 runs (172 atoms): 131 to 934 s each on 16 vCPUs (AMD EPYC, Intel Xeon).", "HSE06 single point, 4 runs (172 atoms): 763 to 1,164 s each on 16 vCPUs (Intel Xeon)."]}